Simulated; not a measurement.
{"formula": "C6H16I2N2Pt", "space_group": "C2/c", "property": "electric field gradients and quadrupole couplings", "method": {"name": "r²SCAN+rVV10", "program": "dft", "known_error": "In our tests on 74 crystals, 83 quadrupole couplings of various elements lay typically 10% from the measured ones, and within 25% four times in five, though small ones can be far off."}, "notes": ["The gradients are for atoms at rest. Vzz is the tensor's principal value of largest size. A coupling is the size of eQVzz/h, for the isotope's tabulated quadrupole moment Q (Stone, IAEA, INDC(NDS)-0833, 2021). A site's number counts its element's sites in the structure's order.", "Spin–orbit coupling is left out, which can move the gradients at and beside Pt and I. In our tests it moved some heavy elements' by next to nothing, and Bi's in Bi₂Se₃ by over half.", "Our tests had no ²H, and no ¹⁴N in a molecule. Where water or a CH₃, NH₃ or NH₄ group turns, a measured coupling is an average, and can be far smaller.", "The remaining notes are on the crystal's structure and ground state.", "In a crystal of molecules, the gap in r²SCAN+rVV10 was typically 35 to 45% narrower than by G₀W₀ in our tests.", "With spin–orbit coupling a gap in r²SCAN+rVV10 is usually too narrow, so it needn't be nearer the real one than the gap without."], "structure": {"cell": {"a": 7.873, "b": 14.742, "c": 10.361, "beta": 107.13}, "sites": [["N", "8f", 0.1692, 0.0877, 0.3488], ["H", "8f", 0.0197, 0.173, 0.1071], ["H", "8f", 0.1043, 0.467, 0.6876], ["H", "8f", 0.0948, 0.347, 0.6599], ["H", "8f", 0.1459, 0.2311, 0.34], ["H", "8f", 0.1325, 0.0675, 0.5412], ["H", "8f", 0.1696, 0.4802, 0.4798], ["H", "8f", 0.1851, 0.3609, 0.4608], ["H", "8f", 0.2273, 0.3927, 0.8167], ["Pt", "4e", 0, 0.9814, 0.25], ["C", "8f", 0.0586, 0.1716, 0.3216], ["C", "8f", 0.1794, 0.4039, 0.708], ["C", "8f", 0.241, 0.0777, 0.4972], ["I", "8f", 0.2188, 0.1456, 0.874]], "relaxed_in": "r²SCAN+rVV10", "starting_structure": "a measured one from the Crystallography Open Database"}, "values": {"sites": {"N": {"Vzz_1e21_V_per_m2": -4.23, "asymmetry": 0.12, "isotope": "14N", "quadrupole_coupling_size_MHz": 2.09, "highest_NQR_line_MHz": 1.63}, "H1": {"Vzz_1e21_V_per_m2": 2.61, "asymmetry": 0.06, "isotope": "2H", "quadrupole_coupling_size_MHz": 0.18, "highest_NQR_line_MHz": 0.138}, "H2": {"Vzz_1e21_V_per_m2": 2.75, "asymmetry": 0.07, "isotope": "2H", "quadrupole_coupling_size_MHz": 0.19, "highest_NQR_line_MHz": 0.146}, "H3": {"Vzz_1e21_V_per_m2": 2.62, "asymmetry": 0.09, "isotope": "2H", "quadrupole_coupling_size_MHz": 0.181, "highest_NQR_line_MHz": 0.14}, "H4": {"Vzz_1e21_V_per_m2": 2.63, "asymmetry": 0.06, "isotope": "2H", "quadrupole_coupling_size_MHz": 0.182, "highest_NQR_line_MHz": 0.139}, "H5": {"Vzz_1e21_V_per_m2": 2.66, "asymmetry": 0.07, "isotope": "2H", "quadrupole_coupling_size_MHz": 0.184, "highest_NQR_line_MHz": 0.141}, "H6": {"Vzz_1e21_V_per_m2": 2.77, "asymmetry": 0.08, "isotope": "2H", "quadrupole_coupling_size_MHz": 0.191, "highest_NQR_line_MHz": 0.147}, "H7": {"Vzz_1e21_V_per_m2": 2.72, "asymmetry": 0.08, "isotope": "2H", "quadrupole_coupling_size_MHz": 0.188, "highest_NQR_line_MHz": 0.145}, "H8": {"Vzz_1e21_V_per_m2": 2.7, "asymmetry": 0.08, "isotope": "2H", "quadrupole_coupling_size_MHz": 0.187, "highest_NQR_line_MHz": 0.144}, "Pt": {"Vzz_1e21_V_per_m2": null}, "C1": {"Vzz_1e21_V_per_m2": 3.09, "asymmetry": 0.25}, "C2": {"Vzz_1e21_V_per_m2": 3.3, "asymmetry": 0.07}, "C3": {"Vzz_1e21_V_per_m2": 3.4, "asymmetry": 0.16}, "I": {"Vzz_1e21_V_per_m2": 60.3, "asymmetry": 0.2, "Vzz_axis": "towards a neighbouring Pt", "isotope": "127I", "quadrupole_coupling_size_MHz": 1004, "highest_NQR_line_MHz": 299}}}, "ground_state": {"method": "r²SCAN+rVV10", "program": "dft", "energy_above_hull_meV_per_atom": 143, "magnetic_order": "none"}, "notes_on_the_results": {"notes": ["In 10²¹ V/m², Vzz comes out as +1.25 (asymmetry 0.60) at Pt. That isn't given as a value, since it's what is left of large parts that cancel, on which our codes have disagreed.", "By Löwdin's projections, I's p orbital along the axis of Vzz holds 1.52 electrons, and the two across it 1.95 each on average. These counts move charge from anions to cations, so they compare only between sites with like neighbours, and to about 0.03 electron. In our tests such counts followed large changes of a gradient, but not always those of about 10%."]}, "run_times": {"this_property": ["r²SCAN+rVV10 single point with electric field gradients (54 atoms, 80 k-points): 19 s on 16 vCPUs (AMD EPYC).", "r²SCAN+rVV10 single point (54 atoms, 80 k-points): 28 s on 16 vCPUs (AMD EPYC).", "Together these used 13 vCPU-minutes."]}}